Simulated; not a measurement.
{"formula": "CuAu4Zn5", "space_group": "P4/mmm", "property": "relaxed structure and formation energy", "method": {"name": "r²SCAN", "program": "dft", "known_error": "On alloys and other crystals with few anions or none in our tests, it missed measured formation enthalpies by 0.05 eV per atom and volumes by 1.5% on average. Its competing phases and elements may have used any of our builds. Put on one zero, their energies agreed within 0.13 meV per atom in nine of ten, but about one magnetic run in fifty ended in another state."}, "notes": ["A learned potential took the relaxation's first steps, and DFT finished it. No distortion of lower symmetry was looked for, except any that an order of spins or orbitals brings, so the crystal may be unstable against one.", "The values with spin–orbit coupling rest on a further run, with no atom moved. All the others leave it out.", "The hull is built from a list of measured and predicted phases of these elements, in the same method. Most of those were relaxed by a learned potential and then loosely by DFT, which in a few left the potential's cell as it was.", "In our tests the cohesive energies of 22 transition metals missed by 0.4 eV per atom on average, and a compound carries its elements' errors in proportion.", "The states at the Fermi level are averaged over about 0.1 eV.", "A label such as Au1 counts that element's sites, in the structure's order.", "The formation energy is relative to fcc Cu, fcc Au and hcp Zn.", "Our list of phases has no other structure of this formula, so none was compared."], "structure": {"cell": {"a": 3.138, "c": 15.232}, "sites": [["Cu", "1a", 0, 0, 0], ["Au", "2g", 0, 0, 0.1881], ["Au", "2g", 0, 0, 0.3961], ["Zn", "1d", 0.5, 0.5, 0.5], ["Zn", "2h", 0.5, 0.5, 0.0861], ["Zn", "2h", 0.5, 0.5, 0.2927]], "relaxed_in": "r²SCAN", "before_relaxation": {"source": "a calculated one from the Alexandria database", "space_group": "P4/mmm", "cell": {"a": 3.202, "c": 15.268}, "sites": [["Cu", "1a", 0, 0, 0], ["Au", "2g", 0, 0, 0.1896], ["Au", "2g", 0, 0, 0.3964], ["Zn", "1d", 0.5, 0.5, 0.5], ["Zn", "2h", 0.5, 0.5, 0.0872], ["Zn", "2h", 0.5, 0.5, 0.2941]]}}, "values": {"formation_energy_eV_per_atom": -0.194, "energy_above_hull_meV_per_atom": 15, "cohesive_energy_eV_per_atom": 2.69, "band_gap_eV": 0.0, "states_at_fermi_level_per_eV_per_atom": 0.23, "unenhanced_sommerfeld_coefficient_mJ_per_K2_per_mol_of_atoms": 0.54, "density_g_per_cm3": 13.05, "volume_Å3_per_atom": 15.0, "magnetic_order": "none", "formation_energy_with_spin_orbit_eV_per_atom": -0.2, "band_gap_with_spin_orbit_eV": 0.0, "states_at_fermi_level_with_spin_orbit_per_eV_per_atom": 0.23, "dimensions_of_bonding": 3, "is_polar": false, "nearest_neighbours_Å": {"Cu–Zn": 2.58, "Au–Zn": 2.71}, "neighbours": {"Cu": "8 Zn at 2.58 Å and 2 Au at 2.87 Å", "Au1": "8 Zn (4 at 2.71 and 4 at 2.73 Å), 1 Cu at 2.87 Å and 5 Au (4 at 3.14 and 1 at 3.17 Å)", "Au2": "8 Zn (4 at 2.72 and 4 at 2.73 Å) and 6 Au (4 at 3.14 and 2 at 3.17 Å)", "Zn1": "8 Au at 2.73 Å and 6 Zn (4 at 3.14 and 2 at 3.16 Å)", "Zn2": "4 Cu at 2.58 Å, 6 Zn (1 at 2.62, 4 at 3.14 and 1 at 3.15 Å) and 4 Au at 2.71 Å", "Zn3": "8 Au (4 at 2.72 and 4 at 2.73 Å) and 6 Zn (4 at 3.14, 1 at 3.15 and 1 at 3.16 Å)"}, "shortest_distances_of_other_pairs_Å": {"Cu–Cu": 3.14}, "lowest_mixture_of_other_formulas": [{"formula": "AuZn", "space_group": "P2_13", "share_of_atoms": 0.6, "formation_energy_eV_per_atom": -0.232, "structure_is_by_analogy": true}, {"formula": "CuAuZn2", "space_group": "I-4m2", "share_of_atoms": 0.4, "formation_energy_eV_per_atom": -0.172, "structure_is_from": "Alexandria"}], "energy_above_that_mixture_meV_per_atom": 15}, "notes_on_the_results": {"notes": ["The AuZn in the mixture lies 10 meV per atom below a measured form, which is in space group Pm-3m (COD 1510322).", "The CuAuZn₂ in the mixture lies 15 meV per atom below a measured form, which is in space group Fm-3m (COD 1510118).", "The relaxed crystal is itself among the listed phases, one from Alexandria.", "No lower state came from starting with parallel spins."]}, "run_times": {"relaxation_and_ground_state": ["The learned potential PET-MAD, first guess at the structure, which DFT may not use (10 atoms): 14 s on 4 vCPUs (AMD EPYC).", "r²SCAN single point, 5 runs (10 atoms): from 8 s (256 k-points, light settings) to 19 s (576 k-points) on 4 vCPUs (AMD EPYC), summing to 64 s.", "r²SCAN relaxation (10 atoms, 288 k-points, 5 steps): 11 s on 16 vCPUs (AMD EPYC).", "r²SCAN single point with band energies (10 atoms, 324 k-points, bands at 162 k-points): 13 s on 16 vCPUs (AMD EPYC).", "r²SCAN single point with density of states (10 atoms, 162 k-points, 1,296-point k-mesh for the density of states): 24 s on 4 vCPUs (AMD EPYC).", "r²SCAN+SOC single point with density of states (10 atoms, 162 k-points, 1,296-point k-mesh for the density of states): 30 s on 16 vCPUs (AMD EPYC).", "Together these used 21 vCPU-minutes."]}}